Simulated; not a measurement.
{"formula": "Ca2MgIr4Ge3", "space_group": "P-4m2", "property": "relaxed structure and formation energy", "method": {"name": "r²SCAN", "program": "our DFT code", "known_error": "On alloys and other crystals with few anions or none in our tests, it missed measured formation enthalpies by 0.05 eV per atom and volumes by 1.5% on average. Its competing phases and elements may have used any of our builds. Put on one zero, their energies agreed within 0.13 meV per atom in nine of ten, but about one magnetic run in fifty ended in another state."}, "notes": ["A learned potential took the relaxation's first steps, and DFT finished it. No distortion of lower symmetry was looked for, except any that an order of spins or orbitals brings, so the crystal may be unstable against one.", "The values with spin–orbit coupling rest on a further run, with no atom moved. All the others leave it out. In our tests on six compounds, our DFT code and VASP differed by 0.01 eV per atom on average in the coupling's effect on the formation energy.", "The hull is built from a list of measured and predicted phases of these elements, in the same method. Most of those were relaxed by a learned potential and then loosely by DFT, which in a few left the potential's cell as it was.", "In our tests the cohesive energies of 22 transition metals missed by 0.4 eV per atom on average, and a compound carries its elements' errors in proportion.", "The states at the Fermi level are averaged over about 0.1 eV.", "A label such as Ir1 counts that element's sites, in the structure's order.", "The formation energy is relative to fcc Ca, hcp Mg, fcc Ir and diamond Ge.", "Our list of phases has no other structure of this formula, so none was compared."], "values": {"formation_energy_eV_per_atom": -0.676, "energy_above_hull_meV_per_atom": 0, "cohesive_energy_eV_per_atom": 5.28, "band_gap_eV": 0.0, "states_at_fermi_level_per_eV_per_atom": 0.34, "unenhanced_sommerfeld_coefficient_mJ_per_K2_per_mol_of_atoms": 0.8, "density_g_per_cm3": 10.0, "volume_Å3_per_atom": 18.13, "magnetic_order": "none", "formation_energy_with_spin_orbit_eV_per_atom": -0.652, "band_gap_with_spin_orbit_eV": 0.0, "states_at_fermi_level_with_spin_orbit_per_eV_per_atom": 0.35, "dimensions_of_bonding": 3, "is_polar": false, "nearest_neighbours_Å": {"Ir–Ge": 2.44, "Mg–Ir": 2.56, "Ca–Ir": 3.17}, "neighbours": {"Ca": "8 Ir (4 at 3.17 and 4 at 3.31 Å), 6 Ge (4 at 3.19 and 2 at 3.40 Å) and 2 Mg at 3.40 Å [1 more Ge at 3.91 Å]", "Mg": "4 Ir at 2.56 Å, 4 Ge at 2.93 Å and 4 Ca at 3.40 Å [distorted cuboctahedron]", "Ir1 and Ir2": "4 Ge at 2.46 Å, 4 Ir at 2.93 Å and 4 Ca at 3.31 Å", "Ir3": "3 Ge (1 at 2.44 and 2 at 2.56 Å), 2 Mg at 2.56 Å and 4 Ca at 3.17 Å", "Ge1": "4 Ir at 2.56 Å, 4 Mg at 2.93 Å and 4 Ca at 3.40 Å [distorted cuboctahedron]", "Ge2": "5 Ir (1 at 2.44 and 4 at 2.46 Å) and 4 Ca at 3.19 Å"}, "shortest_distances_of_other_pairs_Å": {"Ge–Ge": 3.96}, "lowest_mixture_of_other_formulas": [{"formula": "Ca3Ir4Ge4", "space_group": "I-43m", "share_of_atoms": 0.55, "formation_energy_eV_per_atom": -0.747, "structure_is_from": "the Materials Project"}, {"formula": "CaIr2Ge2", "space_group": "I4/mmm", "share_of_atoms": 0.25, "formation_energy_eV_per_atom": -0.736, "structure_is_from": "the Materials Project"}, {"formula": "MgIr", "space_group": "Cmce", "share_of_atoms": 0.2, "formation_energy_eV_per_atom": -0.401, "structure_is_from": "the Materials Project"}], "energy_above_that_mixture_meV_per_atom": -2}, "structure": {"cell": {"a": 4.146, "c": 10.544}, "sites": [["Ca", "2g", 0, 0.5, 0.2555], ["Mg", "1a", 0, 0, 0], ["Ir", "1c", 0.5, 0.5, 0.5], ["Ir", "1d", 0, 0, 0.5], ["Ir", "2g", 0, 0.5, 0.8576], ["Ge", "1b", 0.5, 0.5, 0], ["Ge", "2g", 0, 0.5, 0.6261]], "relaxed_in": "r²SCAN", "before_relaxation": {"source": "a calculated one from the Alexandria database", "space_group": "P-4m2", "cell": {"a": 4.177, "c": 10.66}, "sites": [["Ca", "2g", 0, 0.5, 0.2552], ["Mg", "1a", 0, 0, 0], ["Ir", "1c", 0.5, 0.5, 0.5], ["Ir", "1d", 0, 0, 0.5], ["Ir", "2g", 0, 0.5, 0.8573], ["Ge", "1b", 0.5, 0.5, 0], ["Ge", "2g", 0, 0.5, 0.6266]]}}, "notes_on_the_results": {"notes": ["The relaxed crystal is itself among the listed phases, one from Alexandria.", "No lower state came from starting with parallel spins."]}, "run_times": {"relaxation_and_ground_state": ["The learned potential PET-MAD, first guess at the structure, which DFT may not use (10 atoms): 16 s on 4 vCPUs (AMD EPYC).", "Our DFT code, r²SCAN single point, 5 runs (10 atoms): from 11 s (196 k-points, light settings) to 22 s (486 k-points) on 4 vCPUs (AMD EPYC), summing to 89 s.", "Our DFT code, r²SCAN relaxation (10 atoms, 200 k-points, 5 steps): 24 s on 4 vCPUs (AMD EPYC).", "Our DFT code, r²SCAN single point with band energies (10 atoms, 256 k-points, bands at 126 k-points): 16 s on 16 vCPUs (AMD EPYC).", "Our DFT code, r²SCAN single point with density of states (10 atoms, 147 k-points, 1,176-point k-mesh for the density of states): 30 s on 4 vCPUs (AMD EPYC).", "Our DFT code, r²SCAN+SOC single point with density of states (10 atoms, 147 k-points, 1,176-point k-mesh for the density of states): 43 s on 16 vCPUs (AMD EPYC).", "Together these used 26 vCPU-minutes."]}}